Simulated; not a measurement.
{"formula": "Ti3NbV8", "space_group": "R3m", "property": "plasma frequency and Fermi velocity", "method": {"name": "r²SCAN", "program": "The DFT code and BoltzTraP2 26.3.1", "known_error": "In our tests on 28 metals, its plasma frequencies missed the measured ones by 13% in the median and were mostly too high, most of all in the magnets Fe and FeSn, at 1.7 and 2.6 times the measured."}, "notes": ["BoltzTraP2 interpolated the bands from 2480 irreducible k-points. The sums over the Fermi surface are at 300 K, without spin–orbit coupling. The plasma frequency is Drude's, unscreened. All electrons are taken to have one mean free path λ, which isn't calculated. Correlations that make electrons heavier are left out.", "These are the figures of the magnetic order that is given, and can change much with that order.", "The remaining notes are on the crystal's structure and ground state.", "r²SCAN can give a metal moments that are too large, or that the real one lacks, and can choose the wrong order."], "values": {"plasma_frequency_eV": 2.47, "rms_fermi_velocity_1e5_m_per_s": 1.43, "resistivity_times_mean_free_path_1e-16_ohm_m2": 13.5, "lowest_plasma_frequency_eV": 2.22, "highest_plasma_frequency_eV": 2.58, "resistivity_times_mean_free_path_along_best_axis_1e-16_ohm_m2": 12.5, "resistivity_times_mean_free_path_along_worst_axis_1e-16_ohm_m2": 16.3, "spin_polarisation_of_current_percent": 13}, "structure": {"cell": {"a": 4.981, "c": 25.063}, "sites": [["Ti", "3a", 0, 0, 0], ["Ti", "3a", 0, 0, 0.1255], ["Ti", "3a", 0, 0, 0.5009], ["Nb", "3a", 0, 0, 0.6256], ["V", "3a", 0, 0, 0.3138], ["V", "3a", 0, 0, 0.813], ["V", "9b", 0.1677, 0.8323, 0.396], ["V", "9b", 0.1654, 0.8346, 0.8973]], "relaxed_in": "r²SCAN", "starting_structure": "a calculated one from the Alexandria database"}, "ground_state": {"method": "r²SCAN", "program": "dft", "energy_above_hull_meV_per_atom": 90, "magnetic_order": "ferrimagnetic"}, "notes_on_the_results": {"notes": ["The plasma frequency is 2.58 eV in the ab plane and 2.22 along c, with a root mean square of 2.47.", "The resistivity times λ is 12.5 × 10⁻¹⁶ Ω m² in the ab plane and 16.3 along c, with a harmonic mean of 13.5.", "The mean plasma frequency is 1.85 eV for the majority spin and 1.63 eV for the minority spin, which add in squares. In these sums the two spins have 0.52 and 1.18 states per eV and atom, with root-mean-square velocities of 1.95 and 1.13 × 10⁵ m/s. With one relaxation time, the current's spin polarisation is 13%, in favour of the majority spin."]}, "run_times": {"this_property": ["r²SCAN single point with band energies, 13 runs (12 atoms, 512 k-points, spin-polarised): from 40 s (bands at 58 k-points) to 2.0 min (bands at 620 k-points) on 16 vCPUs (AMD EPYC), summing to 19 min.", "BoltzTraP2, band interpolation and Boltzmann transport, 5 runs (12 atoms, 26 bands): from 8 s (132 irreducible k-points) to 63 s (2,480 irreducible k-points) on 4 vCPUs (AMD EPYC), summing to 1.9 min.", "Together these used 5.2 vCPU-hours."]}}